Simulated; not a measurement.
{"what": "The least recoil energy that knocks HCl off a surface, as in sputtering and in the ion step of plasma atomic layer etching", "surface": "hydroxylated monoclinic HfO₂(-111), with 2.3 terminal OH and 2.3 bridging OH per nm², then modified (added HCl: 8 in the cell, or 6.1 per nm²)", "kick": "It's given to the group HCl, led by its Cl, along the outward normal.", "series": "Other records change the material, its ending, the modifier, its coverage, the kicked atoms or the angle.", "method": "Born–Oppenheimer molecular dynamics in plane-wave PAW DFT, with r²SCAN in VASP, a cutoff of 400 eV and no dipole correction. It has Γ alone, Gaussian smearing of 0.08 eV, whose free energy it follows, and the PAW files Cl, H, Hf_pv and O.", "search": "The kicked atoms are given one common velocity, and the rest start still, at 0 K. Velocity Verlet moves them on VASP's forces, with no thermostat and a time step that keeps each move under about 0.1 Å. As bonds stretch, the electrons are solved again from spin-polarised starts, and a lower state is taken. A trial near the threshold then goes back to about where that state became the lower. The energy that it still gains is added to the outward motion of the kicked atoms and their ligands. A trial ends once the leading atom has turned back, or has come clear, with whatever it carries, by 2.5 Å more than the covalent radii's sum and at least 4 Å, or by 0.8 Å less once it's over the whole slab and pulled by under 0.2 eV/Å. One that does neither in 1.6 ps or 700 steps, or that nears the slab's next image, counts as not leaving. One that is clear counts as leaving if it has energy to spare. That is its kinetic energy along the normal, less the binding that remains and the numerical drift of the total energy, of which a hot molecule, or one with atoms that weren't kicked, is charged only its rise's share. The binding comes from the slab and the fragment calculated apart, each neutral and as it stands. Kicks are tried until one that takes it off and one that doesn't lie within 6%. That assumes that a stronger kick never does less, which can fail where the atom runs into others or can take them with it. Where that seemed likely, a weaker kick was tried too.", "limits": "This is one site and one direction, and counts only the first flight. What leaves is taken to be neutral, and the electrons stay in their lowest state that was found. Their total spin is free to change, which a real flight may be too quick for, and would then cost more. There are no vibrations, which would spread the threshold, and no spin–orbit coupling, which would lower it for a heavy open-shell atom. It isn't the ion energy at which sputtering begins, since an ion passes on only part of its energy, and that has to be turned outwards.", "check_against_measurements": "Three thresholds in r²SCAN were checked against electron-beam damage. A threshold's largest part is the energy to free an atom, which was checked by 24 elements' cohesive energies, without zero-point or spin–orbit terms. In r²SCAN those are a mean of 0.36 eV (6%) off, and the differences between elements 0.51 eV (25%), of which 94% have the right sign. The three thresholds meet the marks that were set beforehand, and those differences miss theirs, of 20%. Neither check has a surface of this sort, so it's unchecked.", "slab": "Hf₃₆Cl₈H₂₀O₇₈, over 131 Å². The slab was cut from the bulk crystal, with 3 trilayers, of which the lowest is held. Water was split on it, at places that were sought with the learned potential PET-MAD and ranked in r²SCAN+rVV10. Its back has the same ending, which is held too. Of the surface before its modification: A terminal OH can lean over to bridge two Hf at almost no change of energy, so an adsorbate can move it. On the like face of ZrO₂ every OH is bridging. The modified layer is the lowest, in r²SCAN+rVV10 in our DFT code, of those that learned potentials proposed after 12,329 trial structures. A plasma leaves a layer that is less ordered, and often thicker. Its lattice is r²SCAN+rVV10's, from our DFT code. Its free atoms were relaxed in r²SCAN in VASP, to a largest force of 0.04 eV/Å.", "threshold_in_r²SCAN": {"eV": 0.332, "between_eV": [0.3198, 0.3374], "found": "where the spare energy vanishes, by interpolation", "the_Cl_leaves_just_above_it_as": "HCl", "ratio_to_the_frozen_removal_energy": 0.88}, "the_kicked_atoms": {"about": "In r²SCAN, before the kick. Bonds are judged by distance, up to 1.25 times the covalent radii's sum, but none is counted between a compound's cations, and only one for an H on a non-metal. Bader's charges scatter by about 0.1 e between like atoms.", "kicked_mass_Da": 36.5, "depth_of_the_Cl_under_the_highest_atom_Å": 0.0, "bonds_to_the_rest_Å": "none", "bonds_within_the_group_Å": {"Cl–H": [1.3]}, "nearest_contact": "H–Cl, at 2.20 Å. With no bond by that rule, it may still be held by its charge or by hydrogen bonds.", "Bader_charges_e": {"the_kicked_Cl": -0.41, "the_whole_group": -0.02}, "the_slab's_gap_on_these_k_points_eV": 4.55}, "frozen_removal_energy": {"about": "The energy to take the kicked atoms far away with every atom frozen, theirs and the slab's, as single points on the r²SCAN structure. The slab and the free atoms are each neutral, and each the lowest that a few starting spins led to. The other methods start from r²SCAN's electronic states, and only rVV10 has long-range dispersion. Nothing relaxes, so it's more than a desorption energy.", "eV": {"r²SCAN": 0.38, "r²SCAN+rVV10": 0.52, "PBEsol": 0.4, "RPBE": 0.1, "HSE06": 0.27}, "the_methods": "agree that it costs energy", "spread_eV": 0.42, "spread_%_of_r²SCAN's": 109.8, "moments_in_r²SCAN_μB": {"free HCl": 0, "the slab that is left": 0.0}}, "trials_in_r²SCAN": [{"kick_eV": 0.3198, "outcome": "HCl comes clear, but would fall back", "after_fs": 189, "steps_calculated": 126, "highest_rise_of_the_group's_centre_Å": 1.77, "kinetic_energy_along_the_normal_eV": 0.07, "binding_that_remains_eV": 0.09, "spare_eV": -0.01, "drift_of_the_total_energy_%_of_the_kick": -0.3}, {"kick_eV": 0.3374, "outcome": "HCl leaves", "after_fs": 172, "steps_calculated": 115, "highest_rise_of_the_group's_centre_Å": 1.73, "kinetic_energy_along_the_normal_eV": 0.1, "binding_that_remains_eV": 0.09, "spare_eV": 0.01, "drift_of_the_total_energy_%_of_the_kick": -0.1}, {"kick_eV": 0.4975, "outcome": "HCl leaves", "after_fs": 115, "steps_calculated": 77, "highest_rise_of_the_group's_centre_Å": 1.62, "kinetic_energy_along_the_normal_eV": 0.27, "binding_that_remains_eV": 0.1, "spare_eV": 0.17, "drift_of_the_total_energy_%_of_the_kick": 0.4}, {"kick_eV": 0.8292, "outcome": "HCl leaves", "after_fs": 82, "steps_calculated": 55, "highest_rise_of_the_group's_centre_Å": 1.59, "kinetic_energy_along_the_normal_eV": 0.6, "binding_that_remains_eV": 0.1, "spare_eV": 0.5, "drift_of_the_total_energy_%_of_the_kick": 0.6}], "the_slowest_flight_that_left": {"about": "In r²SCAN, after the kick of 0.3374 eV. The rise, the kinetic energy and the pull are along the normal, for the centre of mass of the kicked atoms with any ligands that hung on them, less any that have broken away. Their moment is that within the PAW spheres, which hold only part of it.", "columns": ["fs", "rise_Å", "kinetic_energy_eV", "the_cell's_potential_energy_eV", "pull_back_eV_per_Å", "moment_μB"], "rows": [[40.3, 0.52, 0.27, 0.06, 0.19, 0.0], [85.3, 1.0, 0.18, 0.15, 0.16, 0.0], [142.3, 1.51, 0.12, 0.21, 0.11, 0.0]], "hardest_pull_eV_per_Å": 0.19, "at_a_rise_of_Å": 0.52, "as_HCl_comes_clear": {"angle_from_the_normal_deg": 12, "kinetic_energy_of_its_sideways_motion_eV": 0.0, "kinetic_energy_of_its_rotation_and_vibration_eV": 0.0, "kinetic_energy_of_the_slab_eV": 0.0, "largest_move_of_an_atom_of_the_slab_Å": 0.32}}, "tests_of_the_method": {"The frozen removal energy in r²SCAN on a shifted 2×2 mesh": {"eV": 0.38, "difference_eV": 0.0, "difference_%": 0.0}}, "structure": {"about": "In Å, with atoms counted from 0.", "cell": [[11.87, 0.0, 0.0], [-4.945, 11.033, 0.0], [0.0, 0.0, 27.0]], "symbols": ["H", "H", "H", "O", "O", "O", "H", "H", "H", "O", "O", "O", "O", "O", "O", "O", "O", "O", "Hf", "Hf", "Hf", "O", "O", "O", "Hf", "Hf", "Hf", "Hf", "Hf", "Hf", "O", "O", "O", "Hf", "Hf", "Hf", "O", "O", "O", "O", "O", "O", "O", "O", "O", "O", "O", "O", "O", "O", "O", "O", "O", "O", "Hf", "Hf", "Hf", "Hf", "Hf", "Hf", "O", "O", "O", "Hf", "Hf", "Hf", "O", "O", "O", "Hf", "Hf", "Hf", "O", "O", "O", "O", "O", "O", "O", "O", "O", "O", "O", "O", "O", "O", "O", "O", "O", "O", "Hf", "Hf", "Hf", "O", "O", "O", "Hf", "Hf", "Hf", "Hf", "Hf", "Hf", "O", "O", "O", "Hf", "Hf", "Hf", "O", "O", "O", "O", "O", "O", "O", "O", "O", "O", "O", "O", "Cl", "H", "Cl", "H", "Cl", "H", "Cl", "H", "H", "Cl", "H", "H", "H", "Cl", "H", "H", "H", "H", "H", "H", "Cl", "Cl"], "positions": [[0.148, 4.439, 2.0], [6.411, 8.122, 2.001], [5.751, 0.775, 2.004], [0.933, 4.409, 2.553], [7.196, 8.091, 2.554], [6.536, 0.742, 2.556], [1.708, 5.995, 2.787], [-3.897, 9.674, 2.787], [7.313, 2.317, 2.789], [2.221, 6.74, 3.193], [-3.384, 10.418, 3.194], [7.827, 3.063, 3.194], [-0.62, 7.793, 3.717], [10.59, 0.437, 3.717], [4.985, 4.115, 3.717], [4.84, 7.878, 3.891], [4.18, 0.523, 3.891], [-1.425, 4.201, 3.891], [9.5, 2.307, 4.263], [-1.71, 9.662, 4.263], [3.895, 5.984, 4.263], [2.403, 9.348, 4.307], [8.008, 5.67, 4.308], [1.743, 1.992, 4.309], [-1.849, 6.241, 4.467], [4.416, 9.918, 4.467], [3.756, 2.563, 4.468], [0.655, 3.841, 4.484], [6.92, 7.519, 4.484], [6.26, 0.164, 4.485], [-2.957, 8.05, 4.527], [8.253, 0.694, 4.528], [2.648, 4.372, 4.528], [1.168, 7.764, 4.787], [0.508, 0.409, 4.787], [6.774, 4.087, 4.787], [0.213, 5.793, 5.187], [6.478, 9.47, 5.187], [5.817, 2.116, 5.188], [-0.556, 2.245, 5.378], [5.71, 5.923, 5.378], [0.104, 9.6, 5.378], [2.897, 6.879, 5.728], [-2.708, 10.556, 5.728], [8.502, 3.201, 5.728], [-1.892, 6.459, 6.427], [4.369, 10.139, 6.427], [3.719, 2.784, 6.426], [6.61, 0.174, 6.809], [7.278, 7.522, 6.795], [1.022, 3.841, 6.811], [0.851, 7.655, 6.934], [6.466, 3.981, 6.939], [0.198, 0.288, 6.949], [-0.108, 5.659, 7.283], [5.483, 1.996, 7.303], [6.141, 9.342, 7.297], [5.985, 5.976, 7.545], [-0.265, 2.289, 7.567], [0.374, 9.656, 7.552], [4.208, 0.408, 7.562], [4.874, 7.767, 7.539], [-1.378, 4.083, 7.533], [-2.684, 10.835, 7.742], [2.922, 7.197, 7.73], [8.546, 3.51, 7.73], [9.638, 1.678, 7.71], [-1.591, 9.017, 7.698], [4.023, 5.371, 7.71], [-2.833, 7.444, 7.978], [8.386, 0.101, 7.974], [2.794, 3.78, 7.978], [8.021, 5.49, 8.289], [2.388, 9.168, 8.287], [1.788, 1.775, 8.294], [1.644, 5.666, 8.511], [7.265, 1.971, 8.51], [-3.989, 9.285, 8.534], [-1.098, 6.565, 8.857], [5.154, 10.251, 8.87], [4.523, 2.932, 8.858], [6.013, 6.319, 9.581], [0.335, 9.955, 9.597], [-0.246, 2.611, 9.58], [-2.377, 10.827, 9.931], [8.884, 3.634, 9.899], [3.241, 7.319, 9.917], [-3.141, 7.345, 10.105], [3.054, 10.998, 10.063], [2.373, 3.679, 10.035], [2.034, 9.083, 10.392], [7.676, 5.364, 10.389], [1.488, 1.678, 10.397], [-0.008, 5.063, 10.912], [6.236, 8.746, 10.943], [5.669, 1.418, 10.901], [-3.705, 9.304, 10.678], [7.609, 1.98, 10.632], [1.994, 5.636, 10.636], [-1.053, 6.838, 10.852], [5.154, 10.644, 10.877], [4.48, 3.259, 10.896], [0.864, 7.446, 10.723], [6.504, 3.778, 10.713], [0.198, 0.09, 10.704], [-1.232, 3.398, 11.202], [-0.598, 10.976, 11.188], [4.975, 7.115, 11.184], [-1.602, 8.902, 11.445], [3.982, 5.258, 11.181], [9.61, 1.569, 11.17], [-2.455, 5.312, 11.656], [3.782, 9.046, 11.654], [3.241, 1.706, 11.404], [6.724, 6.212, 12.034], [1.103, 9.958, 12.009], [0.506, 2.538, 11.999], [8.104, 9.467, 12.851], [7.546, 1.976, 12.798], [1.896, 5.666, 12.796], [4.438, 7.087, 13.667], [3.783, 9.077, 12.631], [7.329, -0.903, 14.993], [0.767, 2.556, 12.94], [0.019, 14.396, 13.437], [-2.436, 5.405, 12.629], [1.824, 2.733, 14.895], [-1.453, 8.793, 12.412], [3.018, 2.792, 14.372], [-1.798, 3.385, 13.68], [7.238, 9.773, 13.23], [8.347, 2.277, 13.295], [1.073, 6.005, 13.231], [-1.205, 10.838, 13.64], [6.72, 2.327, 13.224], [6.564, 5.802, 12.896], [2.695, 5.946, 13.306], [3.592, 10.394, 14.577], [8.843, 9.919, 13.335], [1.33, 9.998, 12.954], [-0.77, 6.95, 13.458], [5.461, 10.71, 13.466]], "held_atoms": [0, 1, 2, 3, 4, 5, 6, 7, 8, 9, 10, 11, 12, 13, 14, 15, 16, 17, 18, 19, 20, 21, 22, 23, 24, 25, 26, 27, 28, 29, 30, 31, 32, 33, 34, 35, 36, 37, 38, 39, 40, 41, 42, 43, 44], "kicked_atoms": [122, 137], "direction_of_the_kick": [0, 0, 1], "moves_of_over_0.2_Å_by_the_end_of_the_trial_at_0.3374_eV": {"Cl 122": [0.11, 0.03, 1.74], "H 137": [0.01, -0.21, 1.51], "H 139": [-0.23, -0.23, 0.02]}}, "run_times": ["r²SCAN relaxation in VASP (142 atoms): 1,630 s on 32 vCPUs (AMD EPYC).", "single point in VASP (r²SCAN), 8 runs (140 to 142 atoms): 101 to 405 s each on 32 vCPUs (AMD EPYC, Intel Xeon).", "single points of a free atom or molecule in VASP, in several spin states (r²SCAN), 5 runs (2 atoms): 45 to 72 s each on 16 vCPUs (AMD EPYC, Intel Xeon).", "a leg of a r²SCAN trajectory in VASP, 5 runs (142 atoms): 539 to 4,564 s each on 32 vCPUs (AMD EPYC, Intel Xeon).", "single points in VASP (r²SCAN, r²SCAN+rVV10, PBEsol, RPBE), 2 runs (140 to 142 atoms): 310 to 341 s each on 32 vCPUs (AMD EPYC).", "single points of a free atom or molecule in VASP, in several spin states (r²SCAN, r²SCAN+rVV10, PBEsol, RPBE) (2 atoms): 70 s on 16 vCPUs (AMD EPYC).", "r²SCAN single point in VASP, with Bader's charges by critic2 (142 atoms): 256 s on 32 vCPUs (AMD EPYC).", "single points in VASP (r²SCAN, HSE06), 2 runs (140 to 142 atoms): 990 to 1,220 s each on 32 vCPUs (AMD EPYC).", "single points of a free atom or molecule in VASP, in several spin states (r²SCAN, HSE06) (2 atoms): 85 s on 16 vCPUs (AMD EPYC)."]}